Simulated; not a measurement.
{"material": "amorphous SiO₂/largely crystalline HfO₂ with an oxide layer of 50% Sn and 50% W, at 10.9×10¹⁴ cations/cm²", "family": "thinner and thicker dipole layers between amorphous silica and largely crystalline hafnia", "design": {"dopant": "W", "codopant": "Sn", "share": 50, "cations": 12}, "added_cations_1e14_per_cm2": {"Sn": 5.44, "W": 5.44}, "method": "Learned potentials made this structure. NEP89 quenched the two films, and PET-MAD relaxed them, and then, with every mass set to 25 u, melted the middle of the stack at 5000 K, held it at 3200 K for 4.5 ps, cooled it to 1400 K in 9 ps and then to 100 K, and relaxed it. r²SCAN at 500 eV (PAW, Γ point, dipole correction) then relaxed it for up to 12 steps, towards 0.12 eV/Å. Atoms tagged 0 stayed where the potentials put them, and those tagged 2 moved as one body. The undoped stacks' and crystalline oxides' values were calculated beforehand in the DFT code, with the same PAW files. A threshold shift is the vacuum step of a blank, which is the same stack with a layer of HfO₂, less this stack's. The blank's layer has as many cations as this one. What HSE06 adds to the blank is taken from a blank with eight. No cell was tested for whether bonds still join the silica to the hafnia.", "check_against_measurements": "At this dose the method failed its check. With La, Al and Y, mean shifts from the blank were 0.37 V off, where predicting no shift gives 0.29, though the three came out in the measured order. From the stack with no layer, which wasn't the check's zero, they were 0.20 V off. The measured values were interpolated or scaled from other doses, and the other elements and quantities are unchecked at this one. No measured shift was compared for Sn. No measured shift was compared for W.", "limits": "There is no silicon channel, gate metal or fixed charge, and the layer was put at the interface by hand. The potentials have no explicit long-range electrostatics. PET-MAD's energies favour large dipoles more than r²SCAN's do, so it probably exaggerates differences between layers. The slab's free faces can set its gap. The melt's height is fixed by an assumed volume for each oxide, which the added thickness mostly repeats.", "note": "This is one small glass. Its step scatters from glass to glass by 0.6 to 1.2 V, depending on the layer, so only the mean of many is a prediction. A state's shares are as the DFT code divides it among the atoms, and another division would give other shares.", "zero_of_the_shifts": "The blank only adds HfO₂ to HfO₂, which should shift nothing, yet its vacuum step lies 0.41 ± 0.05 V from that of the stack with no layer, for an unknown cause. So the zero of these shifts is unsure by about that much, and those from the blank were mostly more negative than the measured ones.", "threshold_shift_of_all_cells_V": {"mean": -0.424, "standard_error": 0.084, "cells": 115, "mean_from_the_stack_with_no_layer": -0.031}, "r2SCAN": {"vacuum_step_hafnia_less_silica_eV": -1.883, "slab_gap_eV": 2.824, "highest_filled_state_shares": {"Si": 0.01, "O": 0.96, "Hf": 0.0, "W": 0.0, "Sn": 0.02}, "lowest_empty_state_shares": {"Si": 0.0, "O": 0.41, "Hf": 0.04, "W": 0.5, "Sn": 0.04}, "threshold_shift_V": 0.039, "largest_force_left_eV_per_angstrom": 0.065, "dopants": {"Sn": {"effective_coordination_number": 4.83, "oxygen_bond_angstrom": 2.014, "share_of_its_oxygens_on_Si": 0.31, "share_of_its_oxygens_on_Hf": 0.38}, "W": {"effective_coordination_number": 4.69, "oxygen_bond_angstrom": 1.848, "share_of_its_oxygens_on_Si": 0.19, "share_of_its_oxygens_on_Hf": 0.52}}, "Si_O_Si_bridges": 40, "oxygens_on_one_Si": 16, "O_O_bonds": 0}, "structure_from_the_learned_potentials": {"cell_angstrom": [10.5, 10.5, 32.0], "elements": "Si O O O O Si O Si O O O O O O O O Si O O O O Si Si O Si Si Si Si O O O O O O O O O Si O O O Si Si O O O Si O Si Si Si Si O O Si O O O O O O O Si Si O O Si Si O Si O O Hf O O O Hf O O Hf O Hf Hf Hf O O O Hf Hf Hf O O O O O O O O O O O Hf O Hf Hf O O O Hf Hf O Hf O Hf O O O O O Hf Hf O O O O O Hf O O O O Hf Hf O Hf O O O O O O O Hf Hf O W O O Sn O W O O Sn O Sn O O W O W O Sn W O O O O O O O O O O O W O Sn O O O O O O O Sn", "tags": "111110011001101000000000011101110111111111001001100110110110101100000001212111111121211212121212122122221121111111212222212221112212211122221222111111111111111111111111111111111111111111", "positions_angstrom": [[1.048, 9.185, 11.341], [6.939, 4.52, 11.901], [5.59, 0.317, 13.76], [0.658, 7.601, 11.077], [4.026, 0.447, 10.306], [8.188, 0.898, 6.907], [1.486, 5.811, 5.258], [3.492, 8.084, 12.649], [9.264, 5.658, 11.162], [5.612, 6.841, 7.254], [10.018, 4.666, 8.517], [8.435, 3.348, 10.14], [0.978, 3.448, 14.717], [2.063, 1.444, 7.878], [8.802, 9.064, 10.35], [3.98, 1.221, 5.929], [5.26, 0.381, 6.5], [0.76, 6.857, 7.573], [5.217, 0.581, 8.101], [10.128, 4.132, 6.011], [8.543, 2.496, 7.234], [6.962, 6.324, 8.053], [1.515, 7.2, 6.167], [6.756, 0.891, 6.095], [4.861, 9.972, 9.209], [0.11, 6.268, 11.862], [9.435, 2.178, 10.648], [6.186, 9.37, 13.397], [9.312, 0.175, 5.933], [5.324, 2.342, 11.53], [8.946, 4.752, 20.886], [2.789, 1.819, 12.431], [3.102, 7.544, 6.381], [10.323, 9.819, 12.232], [5.049, 8.539, 12.607], [2.448, 9.204, 12.144], [6.237, 9.412, 9.842], [1.023, 4.583, 15.884], [1.34, 10.177, 10.069], [10.37, 1.694, 9.388], [7.034, 5.554, 9.519], [5.671, 3.658, 12.437], [1.259, 4.335, 5.971], [4.125, 8.691, 8.516], [1.712, 5.59, 9.783], [7.865, 5.227, 7.188], [2.407, 1.551, 6.248], [8.046, 6.326, 14.73], [9.638, 6.867, 14.807], [0.943, 5.465, 8.394], [9.067, 4.085, 7.266], [7.709, 9.151, 9.183], [5.973, 3.244, 13.969], [0.387, 9.993, 7.797], [8.794, 9.968, 11.696], [0.91, 3.988, 17.372], [1.448, 0.438, 5.552], [8.495, 0.991, 11.237], [3.124, 3.238, 10.396], [7.754, 7.709, 8.486], [10.329, 2.667, 11.88], [8.077, 10.421, 8.252], [7.942, 4.816, 10.655], [3.811, 1.882, 11.115], [0.643, 8.482, 5.614], [5.111, 9.277, 6.176], [0.287, 9.986, 6.174], [4.492, 8.036, 7.059], [2.027, 2.975, 5.514], [0.948, 0.635, 8.798], [1.867, 4.512, 7.474], [1.296, 5.116, 12.193], [8.51, 9.679, 25.204], [7.172, 2.059, 19.119], [4.63, 9.672, 26.69], [9.014, 9.711, 23.016], [10.153, 1.1, 22.465], [6.617, 4.089, 22.027], [8.183, 7.874, 21.124], [3.118, 7.146, 15.987], [1.54, 8.187, 16.665], [7.387, 9.825, 21.214], [0.676, 0.918, 26.301], [2.54, 10.145, 19.954], [7.395, 0.93, 24.92], [6.69, 4.61, 19.523], [5.111, 2.869, 17.961], [5.927, 0.925, 26.314], [7.291, 5.959, 21.086], [3.267, 6.163, 25.209], [6.467, 1.331, 21.79], [1.821, 9.665, 26.728], [3.741, 2.672, 23.075], [4.63, 6.167, 26.691], [3.49, 6.14, 23.208], [1.822, 6.162, 26.728], [1.332, 4.634, 21.083], [7.075, 6.179, 26.742], [1.825, 2.664, 26.727], [9.573, 8.347, 15.482], [4.68, 4.422, 24.726], [0.678, 7.916, 26.305], [4.676, 0.92, 24.728], [0.677, 4.415, 26.304], [2.288, 2.576, 21.492], [0.583, 6.356, 22.452], [4.633, 2.674, 26.683], [3.749, 0.308, 18.539], [7.858, 2.699, 21.066], [4.395, 7.921, 22.556], [10.356, 5.725, 15.685], [4.779, 0.706, 22.639], [8.616, 6.1, 23.061], [10.2, 4.382, 22.518], [9.923, 0.93, 24.717], [5.803, 6.447, 22.341], [9.927, 7.924, 24.721], [4.68, 7.915, 24.732], [9.88, 9.679, 26.675], [5.926, 4.425, 26.316], [8.513, 6.178, 25.209], [5.914, 9.4, 22.555], [7.398, 7.927, 24.924], [7.076, 2.676, 26.736], [7.072, 9.676, 26.733], [3.415, 9.646, 23.109], [4.774, 4.598, 22.63], [1.305, 0.671, 21.381], [2.149, 0.915, 24.913], [9.881, 6.173, 26.682], [8.8, 2.713, 22.989], [8.511, 2.679, 25.205], [3.266, 9.666, 25.211], [2.192, 8.042, 19.384], [0.27, 4.0, 19.285], [6.283, 0.344, 16.584], [9.924, 4.427, 24.72], [2.153, 7.914, 24.919], [7.397, 4.432, 24.925], [2.149, 4.415, 24.914], [0.935, 2.754, 23.004], [9.883, 2.675, 26.677], [5.928, 7.922, 26.318], [3.265, 2.667, 25.206], [0.622, 8.379, 21.217], [3.317, 5.176, 10.741], [3.239, 6.553, 20.91], [0.892, 0.317, 15.736], [7.941, 9.631, 16.025], [4.272, 8.09, 17.601], [1.389, 6.746, 20.681], [9.252, 9.961, 17.472], [2.438, 5.364, 15.787], [3.743, 3.843, 18.948], [6.604, 8.569, 14.794], [5.63, 0.778, 18.414], [5.04, 6.475, 15.491], [1.171, 10.385, 18.469], [4.18, 7.407, 19.244], [3.377, 6.854, 11.585], [0.51, 9.695, 16.948], [6.521, 9.909, 19.5], [6.597, 1.623, 14.876], [7.221, 3.646, 18.007], [7.218, 7.963, 17.127], [3.593, 5.744, 18.443], [4.428, 5.472, 9.514], [8.773, 0.76, 21.03], [5.827, 6.962, 19.722], [4.311, 4.573, 12.302], [3.962, 3.905, 20.912], [7.213, 2.841, 16.396], [8.956, 3.797, 18.301], [4.149, 8.822, 20.579], [10.186, 6.862, 13.313], [6.729, 6.732, 15.935], [0.4, 6.101, 19.326], [1.408, 3.183, 12.84], [3.696, 1.079, 21.024], [8.288, 0.622, 14.775], [2.068, 2.858, 19.387], [7.593, 9.399, 12.596], [6.882, 5.322, 17.039], [10.152, 2.72, 20.808], [3.066, 7.745, 14.163], [9.653, 7.828, 22.606]]}, "structure_after_r2SCAN": {"cell_angstrom": [10.5, 10.5, 32.0], "elements": "Si O O O O Si O Si O O O O O O O O Si O O O O Si Si O Si Si Si Si O O O O O O O O O Si O O O Si Si O O O Si O Si Si Si Si O O Si O O O O O O O Si Si O O Si Si O Si O O Hf O O O Hf O O Hf O Hf Hf Hf O O O Hf Hf Hf O O O O O O O O O O O Hf O Hf Hf O O O Hf Hf O Hf O Hf O O O O O Hf Hf O O O O O Hf O O O O Hf Hf O Hf O O O O O O O Hf Hf O W O O Sn O W O O Sn O Sn O O W O W O Sn W O O O O O O O O O O O W O Sn O O O O O O O Sn", "tags": "111110011001101000000000011101110111111111001001100110110110101100000001212111111121211212121212122122221121111111212222212221112212211122221222111111111111111111111111111111111111111111", "positions_angstrom": [[1.093, 9.153, 11.319], [6.928, 4.516, 11.906], [5.671, 0.198, 13.732], [0.691, 7.566, 11.08], [4.026, 0.415, 10.306], [8.188, 0.898, 6.907], [1.486, 5.811, 5.258], [3.558, 8.042, 12.593], [9.281, 5.647, 11.207], [5.612, 6.841, 7.254], [10.018, 4.666, 8.517], [8.457, 3.344, 10.183], [1.084, 3.342, 14.669], [2.063, 1.444, 7.878], [8.85, 9.079, 10.308], [3.98, 1.221, 5.929], [5.26, 0.381, 6.5], [0.76, 6.857, 7.573], [5.217, 0.581, 8.101], [10.128, 4.132, 6.011], [8.543, 2.496, 7.234], [6.962, 6.324, 8.053], [1.515, 7.2, 6.167], [6.756, 0.891, 6.095], [4.861, 9.972, 9.209], [0.163, 6.225, 11.864], [9.46, 2.17, 10.67], [6.274, 9.252, 13.354], [9.312, 0.175, 5.933], [5.338, 2.323, 11.485], [9.21, 4.54, 20.782], [2.843, 1.71, 12.471], [3.102, 7.544, 6.381], [10.377, 9.779, 12.224], [5.122, 8.455, 12.556], [2.514, 9.161, 12.093], [6.245, 9.413, 9.838], [1.198, 4.46, 15.84], [1.357, 10.163, 10.058], [10.374, 1.689, 9.398], [7.069, 5.559, 9.528], [5.68, 3.617, 12.425], [1.259, 4.335, 5.971], [4.125, 8.691, 8.516], [1.735, 5.565, 9.775], [7.865, 5.227, 7.188], [2.407, 1.551, 6.248], [8.207, 6.183, 14.745], [9.791, 6.73, 14.844], [0.943, 5.465, 8.394], [9.067, 4.085, 7.266], [7.716, 9.152, 9.177], [6.017, 3.131, 13.934], [0.387, 9.993, 7.797], [8.855, 9.942, 11.676], [1.179, 3.845, 17.331], [1.448, 0.438, 5.552], [8.536, 0.978, 11.279], [3.048, 3.174, 10.468], [7.754, 7.709, 8.486], [10.374, 2.647, 11.897], [8.077, 10.421, 8.252], [7.956, 4.816, 10.674], [3.821, 1.827, 11.133], [0.643, 8.482, 5.614], [5.111, 9.277, 6.176], [0.287, 9.986, 6.174], [4.492, 8.036, 7.059], [2.027, 2.975, 5.514], [0.948, 0.635, 8.798], [1.867, 4.512, 7.474], [1.355, 5.065, 12.163], [8.789, 9.444, 25.11], [7.354, 1.873, 19.02], [4.908, 9.437, 26.596], [9.285, 9.474, 22.927], [10.378, 0.872, 22.368], [6.872, 3.875, 21.934], [8.47, 7.655, 21.021], [3.268, 7.03, 15.892], [1.647, 7.963, 16.614], [7.627, 9.583, 21.08], [0.954, 0.682, 26.207], [2.704, 9.85, 19.894], [7.674, 0.695, 24.827], [6.946, 4.426, 19.452], [5.285, 2.654, 17.89], [6.206, 0.69, 26.22], [7.544, 5.745, 20.994], [3.546, 5.928, 25.116], [6.711, 1.101, 21.694], [2.099, 9.43, 26.634], [3.996, 2.434, 22.979], [4.908, 5.931, 26.598], [3.744, 5.905, 23.104], [2.101, 5.927, 26.634], [1.568, 4.399, 20.985], [7.354, 5.943, 26.648], [2.104, 2.428, 26.634], [9.726, 8.211, 15.528], [4.958, 4.187, 24.632], [0.957, 7.68, 26.211], [4.955, 0.685, 24.635], [0.956, 4.18, 26.21], [2.546, 2.308, 21.406], [0.827, 6.11, 22.348], [4.912, 2.439, 26.589], [3.9, 0.039, 18.483], [8.08, 2.459, 20.968], [4.659, 7.686, 22.472], [10.504, 5.586, 15.72], [5.036, 0.463, 22.546], [8.881, 5.884, 22.964], [10.434, 4.144, 22.426], [10.201, 0.694, 24.623], [6.056, 6.209, 22.247], [10.206, 7.688, 24.627], [4.959, 7.679, 24.638], [10.159, 9.443, 26.581], [6.205, 4.19, 26.222], [8.792, 5.943, 25.116], [6.171, 9.161, 22.43], [7.677, 7.691, 24.83], [7.354, 2.441, 26.642], [7.351, 9.441, 26.639], [3.682, 9.408, 23.028], [5.021, 4.36, 22.52], [1.525, 0.435, 21.299], [2.428, 0.68, 24.819], [10.16, 5.938, 26.589], [9.036, 2.481, 22.899], [8.79, 2.444, 25.111], [3.544, 9.431, 25.117], [2.434, 7.74, 19.259], [0.443, 3.791, 19.207], [6.392, 0.214, 16.51], [10.203, 4.192, 24.626], [2.432, 7.678, 24.826], [7.676, 4.196, 24.832], [2.428, 4.179, 24.821], [1.174, 2.519, 22.89], [10.162, 2.44, 26.583], [6.207, 7.687, 26.225], [3.544, 2.431, 25.112], [0.977, 8.144, 21.176], [3.32, 5.119, 10.745], [3.501, 6.214, 20.769], [1.082, 0.113, 15.769], [8.04, 9.51, 15.969], [4.483, 7.876, 17.508], [1.662, 6.471, 20.589], [9.346, 9.85, 17.416], [2.597, 5.25, 15.673], [3.886, 3.611, 18.838], [6.727, 8.435, 14.734], [5.763, 0.59, 18.349], [5.179, 6.341, 15.327], [1.264, 10.044, 18.486], [4.418, 7.155, 19.141], [3.427, 6.807, 11.543], [0.6, 9.46, 16.911], [6.686, 9.724, 19.417], [6.71, 1.505, 14.792], [7.407, 3.468, 17.915], [7.318, 7.821, 17.059], [3.895, 5.496, 18.305], [4.454, 5.315, 9.516], [9.0, 0.517, 20.929], [6.079, 6.773, 19.645], [4.302, 4.512, 12.327], [4.225, 3.615, 20.792], [7.392, 2.698, 16.289], [9.153, 3.596, 18.167], [4.335, 8.538, 20.521], [10.323, 6.785, 13.35], [6.837, 6.575, 15.884], [0.608, 5.887, 19.254], [1.501, 3.125, 12.784], [3.922, 0.795, 20.949], [8.396, 0.494, 14.704], [2.252, 2.598, 19.317], [7.669, 9.309, 12.55], [6.94, 5.144, 16.989], [10.344, 2.483, 20.72], [3.143, 7.706, 14.11], [9.937, 7.607, 22.505]]}, "run_times": ["melt and quench of 2 cells with the learned potential PET-MAD, 64 runs (186 atoms): 2,515 to 9,291 s each on 4 vCPUs (AMD EPYC, Intel Xeon).", "r²SCAN relaxation, 127 runs (186 atoms): 167 to 864 s each on 16 vCPUs (AMD EPYC, Intel Xeon).", "HSE06 single point, 4 runs (186 atoms): 613 to 890 s each on 16 vCPUs (AMD EPYC)."]}